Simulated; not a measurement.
{"material": "amorphous Sb₃₉Ag₅Se₅₆", "nominal_atomic_percent": {"Ag": 5.0, "Sb": 39.0, "Se": 56.0}, "how_its_cells_were_made": "The learned potential PET-MAD-S 1.6 cooled 6 melts of about 100 atoms (starting temperature 1100 to 1200 K) at 8.3 to 9.3 K/ps, under 1 GPa and with its pressure corrected to DFT's, to 45% of their starting temperature, and then to 300 K in a few ps. VASP, in r²SCAN+rVV10 without spin, then relaxed each glass's atoms and volume at 0 K. The melts were cooled under a load, which was chosen to bring six trial glasses near their measured densities. So fast a quench leaves more disorder than a real glass has, and the composition may really crystallise or unmix.", "cells": 6, "density": {"method": "The volume that VASP's r²SCAN+rVV10 gave after the learned potential's quench.", "known_error": "It was about 4% under the measured density in 32 chalcogenide glasses and films.", "g_per_cm3": 5.41}, "thermal_conductivity": {"method": "Calculated by the harmonic theory of Allen and Feldman, in r²SCAN+rVV10 without spin, by our plane-wave PAW DFT code. That relaxed each cell's atoms again at its volume, to 0.003 eV/Å, and found its force constants by perturbation theory, at 420 eV and Γ. They were interpolated to 4×4×4 wavevectors, with the long-ranged forces of the Born charges. A mode's diffusivity sums its couplings to the others by the heat flux, and we gave that sum's delta function a Gaussian's standard deviation of 0.32 meV, which is four spacings of the lower half of the modes. The modes have Bose–Einstein statistics, and the structure is frozen at every temperature. Anharmonicity, the long free paths of sound waves, any electrons' heat and a film's interfaces are left out.", "known_error": "It usually reads low, and it failed its check on changes. For about 35 chalcogenide glasses and films at room temperature, it gave a median of about 0.75 of the measured value, and 0.6 to 1.15 for eight in ten. Most bulk selenides read about 0.7, as did Ge₂Sb₂Te₅, the best-measured film, while one laboratory's films and two Te-rich glasses mostly read high. It followed the changes among bulk Ge–Ga–Se glasses, but among like tellurides it did worse than assuming none. Other temperatures are unchecked, and many such glasses soften or crystallise below 600 K.", "numerical_tests": "In tests on about ten chalcogenide cells, another k-point moved the value at 300 K by up to 4%, and the recommended 500 eV by about 1% at most. Leaving out the Born charges' forces lowered it by 2 to 6%. VASP's force constants, with our own sum, gave 7% more in one cell. Twice the atoms moved GeSe₂'s by −1 ± 3%.", "cautions": ["Some of these results are doubtful; see the notes after them."], "at_300_k_w_per_m_k": 0.176, "its_standard_error_over_the_cells": 0.002, "by_cell_at_300_k_w_per_m_k": {"1": 0.176, "2": 0.172, "3": 0.172, "4": 0.181, "5": 0.184, "6": 0.174}, "thermal_diffusivity_at_300_k_mm2_per_s": 0.131, "by_temperature_w_per_m_k": {"100 K": 0.157, "150 K": 0.168, "200 K": 0.173, "250 K": 0.175, "300 K": 0.176, "400 K": 0.178, "500 K": 0.178, "600 K": 0.179}, "notes_on_the_results": {"cautions": ["In cells 1, 4 and 5, some interpolated modes away from Γ are imaginary, and are left out."]}}, "minimum_thermal_conductivity": {"method": "Cahill and Pohl's formula, for comparison, with the speeds of sound from Voigt's averages of VASP's r²SCAN+rVV10 elastic constants. For those a learned potential proposed how the ions follow a strain.", "known_error": "It reads high. For about 35 chalcogenides, the value at 300 K was a median 1.3 times the measured one, and 1.1 to 2.1 for eight in ten. Such cells' Young's moduli average about 14% under the measured ones, so the speeds are probably a little low.", "longitudinal_and_transverse_speeds_km_per_s": [2.26, 1.15], "at_300_k_w_per_m_k": 0.26, "at_high_temperature_w_per_m_k": 0.26}, "thermodynamics": {"method": "Our harmonic sums over the same r²SCAN+rVV10 modes of our DFT code, at constant volume.", "known_error": "They weren't checked against measurements. They leave out anharmonicity, expansion, the glass transition and the configurational entropy.", "heat_capacity_j_per_g_k": {"100 K": 0.2, "150 K": 0.227, "200 K": 0.239, "250 K": 0.245, "300 K": 0.249, "400 K": 0.252, "500 K": 0.254, "600 K": 0.255}, "vibrational_entropy_at_300_k_j_per_k_and_mole_of_atoms": 45.8, "zero_point_energy_mev_per_atom": 21.2}, "vibrations": {"method": "Our sums over the same harmonic r²SCAN+rVV10 modes and Allen–Feldman diffusivities of our DFT code, with the cells pooled. A participation ratio is 1 where all atoms share a mode's energy equally.", "known_error": "They weren't checked against measurements. In four cells of various glasses, VASP's wavenumbers agreed within about 5 cm⁻¹ (root mean square). So small a cell describes the lowest band poorly, and overstates a localised mode's participation ratio.", "columns": ["per cent of the modes", "their mean diffusivity in mm²/s", "per cent of the conductivity at 300 K", "their mean participation ratio at Γ", "per cent of the infrared intensity at Γ, by the Born charges of every cell"], "by_wavenumber_per_cm": {"0 to 20": [3.2, 0.442, 11.0, 0.38, 0.4], "20 to 40": [10.8, 0.266, 22.6, 0.44, 2.5], "40 to 60": [13.4, 0.197, 20.6, 0.48, 4.1], "60 to 80": [12.8, 0.148, 14.7, 0.45, 5.7], "80 to 100": [11.0, 0.109, 9.3, 0.39, 8.7], "100 to 120": [7.1, 0.072, 3.9, 0.27, 7.7], "120 to 140": [4.5, 0.038, 1.3, 0.12, 7.5], "140 to 160": [5.0, 0.051, 1.9, 0.13, 13.6], "160 to 180": [7.3, 0.067, 3.7, 0.2, 19.3], "180 to 200": [10.0, 0.077, 5.6, 0.27, 18.2], "200 to 220": [10.9, 0.059, 4.7, 0.26, 9.3], "220 to 240": [4.0, 0.026, 0.7, 0.12, 2.9], "240 to 260": [0.1, 0.001, 0.0, 0.02, 0.2], "260 to 280": [0.1, 0.0, 0.0, 0.02, 0.0]}}, "dielectric_response": {"method": "Perturbation theory in r²SCAN+rVV10 by our DFT code, on one shifted k-point, with the ions' part from the harmonic modes at Γ. One soft mode can dominate that part in a cell, so these are medians over every cell.", "known_error": "These weren't checked against measurements, and defect levels in a quenched cell's gap can inflate them. In 99 chalcogenide cells the electronic constant was a median 6% above that of a method in VASP, and the static one 9%. In cells 1, 2, 3, 5 and 6, the program warned that the k-points may be too few for this response.", "electronic_dielectric_constant": 11.3, "static_dielectric_constant": 27.5, "mean_born_charges_e": {"Ag": 1.02, "Sb": 2.97, "Se": -2.16}}, "run_times": ["r²SCAN+rVV10 relaxation, perturbation theory with a field and Allen–Feldman sums in our DFT code, 6 runs (100 atoms): 3,816 to 4,671 s each on 16 vCPUs (AMD EPYC)."]}